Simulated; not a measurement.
{"formula": "K11In6Bi9", "space_group": "P-1", "property": "orbital make-up of the electronic states", "method": {"name": "r²SCAN+rVV10, with Löwdin's projections of the states", "program": "our DFT code", "known_error": "In our tests on 61 crystals, our DFT code and VASP agreed within 0.05 eV on a centre and 1 point on a share nine times in ten, but another choice of orbitals often changes a share by 10 to 60% of itself, and typically moves a centre by 0.1 eV, or by 0.3 for an early metal's d and 0.7 for a metal's p."}, "notes": ["Our DFT code projects the states on free atoms' orbitals, made orthogonal by Löwdin's method, and our own script averages over energy, so counts and shares are approximate.", "A shell's centre is the mean energy of the middle 80% of its filled states, over all its element's atoms, and its marks are the means around their 10% and 90% points. Its count includes its share of the bonds, so a formally empty shell has one too.", "Energies are from the valence-band top, and states are counted down to −17 eV. A shell may have gaps between its marks, so its centre is a mean and needn't be a level. Weight in a distant band can pull a mark far out, and the centre too.", "The shares of the highest filled and the lowest empty state are means over any states that are degenerate with them. Those within 0.3 eV can differ, since a flatter band nearby can outweigh that state.", "The rest of the states lies in shells that aren't named, such as most elements' outer s, or in no orbital, as between the atoms. Most metals' empty p shells aren't projected on, so their neighbours' counts and shares take in part of that weight.", "These states are calculated without spin–orbit coupling, which would split Bi 6p and In 5p, and could mix or swap the make-up of the band edges.", "The remaining notes are on the crystal's structure and ground state.", "The ground state's band edges weren't searched for again with spin–orbit coupling, so its gap with that may be too wide. The ground state's two gaps alone don't show whether spin–orbit coupling has inverted the bands.", "Without spin–orbit coupling, the gap in r²SCAN+rVV10 of a compound of Pb, Bi or Po can be far wider than the real one, as it is in PbTe and Bi₂Te₃.", "With spin–orbit coupling a gap in r²SCAN+rVV10 is usually too narrow, unless the bands are inverted, so it needn't be nearer the real one than the gap without."], "structure": {"cell": {"a": 12.067, "b": 13.232, "c": 13.674, "alpha": 76.41, "beta": 63.6, "gamma": 76.03}, "sites": [["K", "1a", 0, 0, 0], ["K", "1c", 0, 0.5, 0], ["K", "2i", 0.0391, 0.249, 0.286], ["K", "2i", 0.05, 0.2204, 0.7851], ["K", "2i", 0.0489, 0.4868, 0.6329], ["K", "2i", 0.2038, 0.9581, 0.1947], ["K", "2i", 0.3012, 0.8119, 0.4895], ["K", "2i", 0.3754, 0.0433, 0.807], ["K", "2i", 0.3833, 0.5139, 0.931], ["K", "2i", 0.402, 0.5245, 0.4078], ["K", "2i", 0.4074, 0.2207, 0.0688], ["K", "2i", 0.4533, 0.7582, 0.7037], ["In", "2i", 0.0609, 0.0554, 0.5361], ["In", "2i", 0.1288, 0.7424, 0.8832], ["In", "2i", 0.2024, 0.2951, 0.4513], ["In", "2i", 0.2732, 0.6574, 0.1988], ["In", "2i", 0.2939, 0.3488, 0.8005], ["In", "2i", 0.3713, 0.0529, 0.5395], ["Bi", "2i", 0.0736, 0.7234, 0.4243], ["Bi", "2i", 0.1486, 0.2164, 1.0056], ["Bi", "2i", 0.1485, 0.9554, 0.7218], ["Bi", "2i", 0.2461, 0.578, 0.7258], ["Bi", "2i", 0.27, 0.79, 0.9918], ["Bi", "2i", 0.283, 0.4306, 0.2299], ["Bi", "2i", 0.3029, 0.0965, 0.3461], ["Bi", "2i", 0.3569, 0.2735, 0.5807], ["Bi", "2i", 0.4547, 0.7604, 0.216]], "relaxed_in": "r²SCAN+rVV10", "starting_structure": "a measured one from the Crystallography Open Database"}, "values": {"filled_shells": {"K 3p": {"electrons_per_atom": 6.0, "centre_eV": -14.93, "lower_mark_eV": -15.1, "upper_mark_eV": -14.7}, "In 5s": {"electrons_per_atom": 1.2, "centre_eV": -5.26, "lower_mark_eV": -8.7, "upper_mark_eV": -3.3}, "In 5p": {"electrons_per_atom": 1.9, "centre_eV": null, "lower_mark_eV": null, "upper_mark_eV": -0.9}, "Bi 6s": {"electrons_per_atom": 1.7, "centre_eV": -10.33, "lower_mark_eV": -10.9, "upper_mark_eV": -7.5}, "Bi 6p": {"electrons_per_atom": 3.9, "centre_eV": -1.52, "lower_mark_eV": -4.2, "upper_mark_eV": -0.4}}, "shares_within_0.3_eV_of_the_valence_band_top_percent": {"Bi 6p": 81, "In 5p": 10, "In 5s": 2, "Bi 6s": 1, "the rest": 6}, "shares_within_0.3_eV_of_the_conduction_band_bottom_percent": {"Bi 6p": 41, "In 5s": 23, "In 5p": 16, "Bi 6s": 7, "the rest": 13}, "shares_of_the_highest_filled_state_percent": {"Bi 6p": 82, "In 5p": 10, "In 5s": 2, "Bi 6s": 1, "the rest": 6}, "shares_of_the_lowest_empty_state_percent": {"Bi 6p": 40, "In 5s": 14, "Bi 6s": 13, "In 5p": 9, "the rest": 24}}, "ground_state": {"method": "r²SCAN+rVV10", "program": "our DFT code", "energy_above_hull_meV_per_atom": 0, "magnetic_order": "none"}, "notes_on_the_results": {"notes": ["Part of In 5p lies far down, among the s bands, which pull its lower mark down to −10.4 eV, and can pull its centre too, which comes out at −3.07 eV, so neither is given as a value.", "The highest energy at which K 3p holds most of the states is −14.67 eV, and the next band begins 3.45 eV above that."]}, "run_times": {"this_property": ["Our DFT code, r²SCAN+rVV10 single point with density of states (52 atoms, 3×3×3 k-mesh, 150-point k-mesh for the density of states): 24 min on 16 vCPUs (Intel Xeon)."]}}